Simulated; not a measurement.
{"formula": "Ba3Ag2Sn4", "space_group": "C2/m", "property": "electric field gradients and quadrupole couplings", "method": {"name": "r²SCAN", "program": "dft", "known_error": "In our tests on 74 crystals, 83 quadrupole couplings of various elements lay typically 10% from the measured ones, and within 25% four times in five, though small ones can be far off."}, "notes": ["The gradients are for atoms at rest. Vzz is the tensor's principal value of largest size. A coupling is the size of eQVzz/h, for the isotope's tabulated quadrupole moment Q (Stone, IAEA, INDC(NDS)-0833, 2021). A site's number counts its element's sites in the structure's order.", "Spin–orbit coupling is left out, which can move the gradients at and beside Sn. In our tests it moved some heavy elements' by next to nothing, and Bi's in Bi₂Se₃ by over half."], "caution": "Some of these results are doubtful; see the notes after them.", "structure": {"cell": {"a": 13.167, "b": 4.779, "c": 9.793, "beta": 98.58}, "sites": [["Ba", "2a", 0, 0, 0], ["Ba", "4i", 0.3341, 0, 0.3356], ["Ag", "4i", 0.3926, 0, 0.7183], ["Sn", "4i", 0.0554, 0, 0.3865], ["Sn", "4i", 0.2808, 0, 0.9336]], "relaxed_in": "r²SCAN", "starting_structure": "a calculated one from the Alexandria database"}, "values": {"sites": {"Ba1": {"Vzz_1e21_V_per_m2": -0.74, "asymmetry": 0.39, "Vzz_axis": "towards a neighbouring Sn", "isotope": "137Ba", "quadrupole_coupling_size_MHz": 4.23, "highest_NQR_line_MHz": 2.17}, "Ba2": {"Vzz_1e21_V_per_m2": -1.45, "asymmetry": 0.92, "Vzz_axis": "at 35° to its shortest bond (to Ag)", "isotope": "137Ba", "quadrupole_coupling_size_MHz": 8.29, "highest_NQR_line_MHz": 4.69}, "Ag": {"Vzz_1e21_V_per_m2": 10.5, "asymmetry": 0.05}, "Sn1": {"Vzz_1e21_V_per_m2": 6.91, "asymmetry": 0.15}, "Sn2": {"Vzz_1e21_V_per_m2": 11.5, "asymmetry": 0.8}}}, "ground_state": {"method": "r²SCAN", "program": "dft", "energy_above_hull_meV_per_atom": 14, "magnetic_order": "none"}, "notes_on_the_results": {"notes": ["At Ba1, a coarser mesh of k-points changes the gradient by 7%.", "At Ag, Sn1 and Sn2, a coarser mesh of k-points may change the gradient by up to a quarter, or by 0.04 × 10²¹ V/m² where it is small.", "Where the asymmetry is near 1, Vzz's sign and axis say little.", "The remaining notes are on the crystal's structure and ground state.", "The crystal's relaxation moved far from the starting structure."]}, "run_times": {"this_property": ["r²SCAN single point with electric field gradients, 2 runs (9 atoms): 24 s (750 k-points) and 44 s (1,512 k-points) on 16 vCPUs (AMD EPYC)."]}}